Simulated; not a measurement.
{"formula": "PbTi2O5", "space_group": "Pmmn", "property": "effective masses", "method": {"name": "r²SCAN without spin–orbit coupling or phonons, as the bare bands' conductivity masses, averaged over each edge's carriers at 300 K", "program": "The DFT code and BoltzTraP2 26.3.1", "known_error": "In our tests against HSE06 with spin–orbit coupling, r²SCAN's mean masses were 8% off for the electrons of 12 semiconductors and 13% off for the holes of nine, which were mostly too light."}, "notes": ["A carrier's mass is the harmonic mean over directions.", "The distance to the next band is the least at one k-point, among the states within 0.1 eV of the edge.", "Values are capped at 50 mₑ. A heavier mass is only rough, and the interpolation's noise can make it far too light.", "Coordinates of k are in the reciprocal axes of the conventional cell.", "The remaining notes are on the crystal's structure and ground state.", "The gap in r²SCAN is typically 20 to 30% too narrow, by our tests."], "caution": "Some of these results are doubtful; see the notes after them.", "structure": {"origin_choice": 2, "cell": {"a": 3.744, "b": 11.586, "c": 5.072}, "sites": [["Pb", "2a", 0.25, 0.25, 0.1214], ["Ti", "4e", 0.25, 0.5954, 0.3965], ["O", "2b", 0.25, 0.75, 0.5317], ["O", "4e", 0.25, 0.0744, 0.4881], ["O", "4e", 0.25, 0.6158, 0.0638]], "relaxed_in": "r²SCAN", "starting_structure": "a calculated one, made by putting other elements into a structure from the Materials Project or the Crystallography Open Database and relaxing it with the learned potential PET-OMat"}, "values": {"electron_mass_mₑ": 1.7, "electron_masses_by_direction_mₑ": {"along a": 1.0, "along b": 1.2, "along c": "over 50"}, "electron_density_of_states_mass_mₑ": 4.1, "effective_density_of_conduction_states_at_300_K_per_cm3": 2.1e+20, "conduction_bottom_at": "Γ", "distance_to_the_next_conduction_band_eV": 0.25, "hole_mass_mₑ": 1.8, "hole_masses_by_direction_mₑ": {"along c": 1.4, "along a": 1.9, "along b": 2.6}, "hole_density_of_states_mass_mₑ": 2.7, "effective_density_of_valence_states_at_300_K_per_cm3": 1.1e+20, "valence_top_at": "near k = (0.35, 0, 0)", "distance_to_the_next_valence_band_eV": 0.04}, "ground_state": {"method": "r²SCAN", "program": "dft", "energy_above_hull_meV_per_atom": 39, "magnetic_order": "none"}, "notes_on_the_results": {"notes": ["Electrons, whose edge lies at Γ: 1.00 mₑ along a, 1.22 along b and over 1300 along c, with a harmonic mean of 1.65. Their density-of-states mass, with all bands and valleys, is 4.06 mₑ. At the edge's own wavevector, the next band lies 0.52 eV higher. Among the states within 0.1 eV of the edge, that vertical distance falls to about 0.25 eV.", "A check of the slopes at some points suggests that the interpolation makes the electrons about 11% too heavy."]}, "run_times": {"this_property": ["r²SCAN single point with band energies, 2 runs (16 atoms, 40 k-points): 4 s (bands at 1 k-point) and 17 s (bands at 56 k-points) on 4 vCPUs (AMD EPYC).", "r²SCAN single point with band energies, 5 runs (16 atoms, 40 k-points): from 12 s (bands at 121 k-points) to 38 s (bands at 246 k-points) on 16 vCPUs, summing to 1.7 min.", "BoltzTraP2, band interpolation and Boltzmann transport (16 atoms, 4 bands, 617 irreducible k-points): 23 s on 4 vCPUs (Intel Xeon).", "Together these used 30 vCPU-minutes."]}}